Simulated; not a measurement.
{"formula": "Sc2Fe3Al", "space_group": "P6_3/mmc", "property": "surface energy and work function", "of": {"face": "(1 0 -1 1)", "termination": "half a plane of Al, with ScFe at 0.38 Å beneath it as cut"}, "method": {"name": "r²SCAN on a slab", "program": "dft", "known_error": "In our r²SCAN tests on four faces of Fe and Ni, work functions were 0.25 to 1.0 eV too low, and Fe's mean surface energy matched measurement; other magnets' are untested."}, "notes": ["The slab was started in the crystal's magnetic order, and no other was tried at the face.", "The surface stress is rough: in our test on one face of a metal, it went from 0.8 to 1.9 N/m with the mesh and the thickness.", "The moments are sizes, for each element's outermost atoms, however deep those lie. Each is within a sphere whose radius is about 0.4 of its atom's shortest bond, so a change in that bond at the face changes the value by that alone.", "The cut leaves half of one plane on each side, and a face that ends in a whole plane can have very different values.", "The cut breaks 25.4 Sc–Fe (2.96 Å), 10.6 Fe–Al (2.55 Å), 10.6 Sc–Al (2.99 Å), 10.6 Sc–Sc (3.03 to 3.12 Å) and 8.5 Fe–Fe (2.65 Å) bonds per nm², for the two new faces together.", "The slab is bare and stoichiometric. A learned potential (PET-OMat) chose its cut and starting positions, from which r²SCAN relaxed it. A reconstruction may have been missed, and no other thickness was tried.", "The remaining notes are on the crystal's structure and ground state.", "r²SCAN puts the magnetic metals Cr, Fe and Co too low in energy beside many of their compounds, so one that has been made can seem unstable, most of all where that element is among its competing phases.", "r²SCAN can give a metal moments that are too large, or that the real one lacks, and can choose the wrong order."], "values": {"surface_energy_J_per_m2": 1.96, "work_function_eV": 3.3, "tensile_surface_stress_averaged_over_directions_N_per_m": 1.1, "outer_atoms_move_out_from_slab_middle_A": {"Al": -0.14}, "moment_within_spheres_of_topmost_atoms_μB": {"Fe": 2.77}, "their_moment_within_spheres_in_the_crystal_μB": {"Fe": 2.42}}, "structure": {"cell": {"a": 5.09, "c": 8.172}, "sites": [["Sc", "4f", "1/3", "2/3", 0.0647], ["Fe", "6h", 0.8267, 0.6534, 0.25], ["Al", "2a", 0, 0, 0]], "relaxed_in": "r²SCAN", "starting_structure": "a calculated one from the Alexandria database", "slab": {"atoms": 72, "thickness_A": 11.6, "surface_cell": {"a": 9.63, "b": 10.18, "gamma": 105.3}}}, "ground_state": {"method": "r²SCAN", "program": "dft", "energy_above_hull_meV_per_atom": 10, "magnetic_order": "antiferromagnetic"}, "notes_on_the_results": {"notes": ["Another cut of this face gives 1.96 J/m², as the mean of its two sides."]}, "run_times": {"this_property": ["The learned potential PET-OMat, first guess at the structure, which DFT may not use (12 atoms): 11 s on 4 vCPUs (Intel Xeon).", "The learned potential PET-OMat, screening and relaxations of candidate slabs, 3 runs (at most 96 atoms): from 54 s (1 face) to 4.6 min (12 faces) on 16 vCPUs, summing to 7.1 min.", "r²SCAN relaxation in a fixed cell, 4 runs (spin-polarised, cell with vacuum): from 1.9 min (36 atoms, 40 k-points, 5 steps) to 5.2 min (48 atoms, 40 k-points, 6 steps) on 16 vCPUs, summing to 16 min.", "r²SCAN relaxation in a fixed cell (24 atoms, 64 k-points, spin-polarised, cell with vacuum, 5 steps): 2.8 min on 4 vCPUs (Intel Xeon Platinum 8488C).", "r²SCAN single point, 3 runs (spin-polarised): from 1.7 min (36 atoms, 77 k-points, cell with vacuum) to 3.1 min (36 atoms, 66 k-points, cell with vacuum) on 16 vCPUs (AMD EPYC), summing to 6.6 min.", "r²SCAN single point, 4 runs (spin-polarised): from 77 s (12 atoms, 968 k-points) to 13 min (24 atoms, 616 k-points) on 4 vCPUs, summing to 23 min.", "r²SCAN single point, 3 runs (spin-polarised): from 9 s (48 atoms, 77 k-points, cell with vacuum) to 20 s (72 atoms, 36 k-points, cell with vacuum) on one H100 GPU, summing to 43 s.", "Together these used 9.6 vCPU-hours and 43 s of an H100.", "These runs were for 5 cuts of its faces together."]}}